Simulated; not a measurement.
{"formula": "Rb2La2USe6", "space_group": "C2/m", "property": "relaxed structure and formation energy", "method": {"name": "r²SCAN+rVV10", "program": "dft", "known_error": "On compounds of Pa to Cm in our tests, with or without rVV10, it missed over 50 measured formation enthalpies by 0.07 to 0.08 eV per atom and 147 volumes by 2.2% on average. Its competing phases and elements may have used any of our builds. Put on one zero, their energies agreed within 0.13 meV per atom in nine of ten, but about one magnetic run in fifty ended in another state."}, "notes": ["A learned potential took the relaxation's first steps, and DFT finished it. No distortion of lower symmetry was looked for, except any that an order of spins or orbitals brings, so the crystal may be unstable against one.", "The values with spin–orbit coupling rest on a further run, with no atom moved and the spins started along c. All the others leave it out. With Pa to Cm we haven't tested the coupling's effect on the formation energy against measurement, and it can differ much between functionals and between programs.", "The hull is built from a list of measured and predicted phases of these elements, in the same method. Most of those were relaxed by a learned potential and then loosely by DFT, which in a few left the potential's cell as it was.", "In our tests the cohesive energies of Th to Cm missed by up to 1 eV per atom.", "A label such as Se1 counts that element's sites, in the structure's order.", "The formation energy is relative to bcc Rb, double hcp La, α-U and trigonal Se.", "Our list of phases has no other structure of this formula, so none was compared.", "A partly filled 5f shell has several states in r²SCAN, and a calculation can end in one that is up to 0.1 eV per atom above the lowest, with another gap and another ranking of the magnetic orders.", "The moments on uranium are the spins alone, without the orbital moment, which opposes the spin and is usually as large or larger. The real moments on uranium, and their order, may be quite different, or they may vanish.", "Uranium has no stable isotope, so this crystal is radioactive.", "Its gap is called direct or indirect in the zone of the magnetic cell, which is twice as large as the crystal's primitive cell and folds its bands. r²SCAN puts the filled 5f levels of uranium too high and the empty ones too low, so the real gap may be much wider than r²SCAN's.", "With spin–orbit coupling a gap in r²SCAN+rVV10 is usually too narrow, so it needn't be nearer the real one than the gap without.", "r²SCAN+rVV10 can choose the wrong magnetic order, or give one to a crystal that really has none."], "caution": "Some of these results are doubtful; see the notes after them.", "structure": {"cell": {"a": 7.553, "b": 13, "c": 8.362, "beta": 107.84}, "sites": [["Rb", "4g", 0, 0.1706, 0], ["La", "4h", 0, 0.3338, 0.5], ["U", "2c", 0, 0, 0.5], ["Se", "4i", 0.2477, 0, 0.3031], ["Se", "8j", 0.2256, 0.1599, 0.6974]], "relaxed_in": "r²SCAN+rVV10", "before_relaxation": {"source": "a calculated one from the Alexandria database", "space_group": "C2/m", "cell": {"a": 7.613, "b": 13.039, "c": 8.519, "beta": 107.48}, "sites": [["Rb", "4g", 0, 0.1701, 0], ["La", "4h", 0, 0.334, 0.5], ["U", "2c", 0, 0, 0.5], ["Se", "4i", 0.2484, 0, 0.3074], ["Se", "8j", 0.2236, 0.1594, 0.693]]}}, "values": {"formation_energy_eV_per_atom": -1.914, "energy_above_hull_meV_per_atom": 35, "cohesive_energy_eV_per_atom": 4.85, "band_gap_eV": 0.97, "gap_is_direct": true, "least_direct_gap_eV": 0.97, "density_g_per_cm3": 4.93, "volume_Å3_per_atom": 35.52, "magnetic_order": "antiferromagnetic", "kind_of_order_is_decided_in_this_method": true, "net_moment_μB_per_formula_unit": 0.0, "formation_energy_with_spin_orbit_eV_per_atom": -1.915, "band_gap_with_spin_orbit_eV": 0.8, "dimensions_of_bonding": 3, "is_polar": false, "nearest_neighbours_Å": {"U–Se": 2.85, "La–Se": 3.0, "Rb–Se": 3.45}, "neighbours": {"Rb": "6 Se (2 at 3.45, 2 at 3.46 and 2 at 3.51 Å) [RbSe₆ octahedron, angles 73 to 104°]", "La": "6 Se (2 at 3.00, 2 at 3.01 and 2 at 3.02 Å) [LaSe₆ octahedron, angles 82 to 96°]", "U": "6 Se (2 at 2.85 and 4 at 2.87 Å) [USe₆ octahedron]", "Se1": "1 U at 2.85 Å, 2 La at 3.01 Å and 2 Rb at 3.45 Å", "Se2": "1 U at 2.87 Å, 2 La at 3.00 and 3.02 Å and 2 Rb at 3.46 and 3.51 Å"}, "lowest_mixture_of_other_formulas": [{"formula": "RbLaSe2", "space_group": "R-3m", "share_of_atoms": 0.485, "formation_energy_eV_per_atom": -2.088, "structure_is_from": "the Materials Project"}, {"formula": "Rb2U2Se5", "space_group": "Cmce", "share_of_atoms": 0.273, "formation_energy_eV_per_atom": -1.573, "structure_is_from": "Alexandria"}, {"formula": "La2USe5", "space_group": "Pnma", "share_of_atoms": 0.242, "formation_energy_eV_per_atom": -2.096, "structure_is_from": "the Materials Project"}], "energy_above_that_mixture_meV_per_atom": 35}, "notes_on_the_results": {"notes": ["Through its 6 Se, La shares edges with 3 La and 3 U. Through its 6 Se, U shares edges with 6 La. That count leaves out Rb.", "In its magnetic order, a distortion strains the crystal by up to 0.2%, which is averaged out in the structure that is given.", "Its band edges weren't searched for again with spin–orbit coupling, so its gap with that may be too wide."]}, "run_times": {"relaxation_and_ground_state": ["The learned potential PET-OMat, first guess at the structure, which DFT may not use (11 atoms): 8 s on 4 vCPUs (AMD EPYC).", "r²SCAN+rVV10 single point, 2 runs (11 atoms): 14 s (48 k-points, light settings) and 29 s (3×3×3 k-mesh, spin-polarised) on 4 vCPUs (Intel Xeon).", "r²SCAN+rVV10 single point, 9 runs (spin-polarised): from 17 s (22 atoms, 32 k-points, light settings) to 60 s (22 atoms, 24 k-points, light settings) on 16 vCPUs, summing to 4.9 min.", "r²SCAN+rVV10 relaxation, 4 runs (spin-polarised): from 80 s (11 atoms, 100 k-points, 2 steps) to 15 min (22 atoms, 60 k-points, 2 steps) on 16 vCPUs, summing to 26 min.", "r²SCAN+rVV10 single point with band energies, 3 runs (22 atoms, spin-polarised): from 61 s (18 k-points, bands at 12 k-points) to 81 s (60 k-points, bands at 115 k-points) on 16 vCPUs, summing to 3.6 min.", "r²SCAN+rVV10+SOC single point with band energies (22 atoms, 18 k-points, bands at 12 k-points): 3.0 min on 16 vCPUs (Intel Xeon).", "Together these used 10 vCPU-hours."]}}